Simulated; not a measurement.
{"formula": "Na5Sm4Si4O16F", "space_group": "I-4", "property": "orbital make-up of the electronic states", "method": {"name": "r²SCAN, with Löwdin's projections of the states", "program": "our DFT code", "known_error": "In our tests on 61 crystals, our DFT code and VASP agreed within 0.05 eV on a centre and 1 point on a share nine times in ten, but another choice of orbitals often changes a share by 10 to 60% of itself, and typically moves a centre by 0.1 eV, or by 0.3 for an early metal's d and 0.7 for a metal's p."}, "notes": ["Our DFT code projects the states on free atoms' orbitals, made orthogonal by Löwdin's method, and our own script averages over energy, so counts and shares are approximate.", "A shell's centre is the mean energy of the middle 80% of its filled states, over all its element's atoms, and its marks are the means around their 10% and 90% points. Its count includes its share of the bonds, so a formally empty shell has one too.", "What a shell has below the lowest energy that is counted, as in the 2s bands of N, O and F, is left out, so its count can be short.", "Energies are from the valence-band top, and states are counted down to −12 eV. A shell may have gaps between its marks, so its centre is a mean and needn't be a level. Weight in a distant band can pull a mark far out, and the centre too.", "The shares of the highest filled and the lowest empty state are means over any states that are degenerate with them. Those within 0.3 eV can differ, since a flatter band nearby can outweigh that state.", "The d shell of Sm is wide enough to take in part of the neighbours' states, so its weight in the filled states can be too high.", "The remaining notes are on the crystal's structure and ground state.", "Sm is calculated as trivalent, with its 4f electrons held in the core, so their moment and levels are left out. Its PAW file is pslibrary's, regenerated with an added f projector that was set by agreement with VASP.", "Sm's empty 4f level may really lie below the conduction band, and narrow the gap.", "The gap in r²SCAN is usually too narrow, unless a real 4f level lies inside it."], "caution": "Some of these results are doubtful; see the notes after them.", "values": {"filled_shells": {"Sm 5d": {"electrons_per_atom": 1.2, "centre_eV": -2.65, "lower_mark_eV": -4.6, "upper_mark_eV": -0.7}, "Si 3p": {"electrons_per_atom": 0.9, "centre_eV": -3.49, "lower_mark_eV": -4.2, "upper_mark_eV": -2.3}, "O 2p": {"electrons_per_atom": 5.1, "centre_eV": -1.89, "lower_mark_eV": -4.3, "upper_mark_eV": -0.3}, "F 2p": {"electrons_per_atom": 5.6, "centre_eV": -3.23, "lower_mark_eV": -4.2, "upper_mark_eV": -1.7}}, "shares_within_0.3_eV_of_the_valence_band_top_percent": {"O 2p": 96, "Sm 5d": 1, "the rest": 2}, "shares_within_0.3_eV_of_the_conduction_band_bottom_percent": {"Sm 5d": 8, "O 2p": 3, "Si 3p": 1, "the rest": 88}, "shares_of_the_highest_filled_state_percent": {"O 2p": 96, "Sm 5d": 2, "the rest": 1}, "shares_of_the_lowest_empty_state_percent": {"Sm 5d": 6, "O 2p": 1, "the rest": 92}}, "structure": {"cell": {"a": 11.768, "c": 5.455}, "sites": [["Na", "2a", 0, 0, 0], ["Na", "8g", 0.0889, 0.3944, 0.4866], ["Sm", "8g", 0.1164, 0.8167, 0.4773], ["Si", "8g", 0.1026, 0.2474, 0.9898], ["O", "8g", 0.035, 0.2116, 0.7413], ["O", "8g", 0.0477, 0.1849, 0.2273], ["O", "8g", 0.1075, 0.3851, 0.0239], ["O", "8g", 0.2026, 0.7671, 0.0591], ["F", "2b", 0, 0, 0.5]], "relaxed_in": "r²SCAN", "starting_structure": "a calculated one from the Materials Project"}, "ground_state": {"method": "r²SCAN", "program": "our DFT code", "energy_above_hull_meV_per_atom": 0, "magnetic_order_without_4f_moments": "none"}, "notes_on_the_results": {"notes": ["The rest of the states lies in shells that aren't named, such as most elements' outer s, or in no orbital, as between the atoms. At the conduction-band bottom it is so large that the named shells are a poor description. Most metals' empty p shells aren't projected on, so their neighbours' counts and shares take in part of that weight."]}, "run_times": {"this_property": ["Our DFT code, r²SCAN single point with density of states (30 atoms, 5×5×5 k-mesh, 11×11×11 k-mesh for the density of states): 2.0 min on 16 vCPUs (AMD EPYC)."]}}